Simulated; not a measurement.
{"formula": "Ba3Sr9Al4O16F4", "space_group": "P422", "property": "orbital make-up of the electronic states", "method": {"name": "r²SCAN, with Löwdin's projections of the states", "program": "our DFT code", "known_error": "In our tests on 61 crystals, our DFT code and VASP agreed within 0.05 eV on a centre and 1 point on a share nine times in ten, but another choice of orbitals often changes a share by 10 to 60% of itself, and typically moves a centre by 0.1 eV, or by 0.3 for an early metal's d and 0.7 for a metal's p."}, "notes": ["Our DFT code projects the states on free atoms' orbitals, made orthogonal by Löwdin's method, and our own script averages over energy, so counts and shares are approximate.", "A shell's centre is the mean energy of the middle 80% of its filled states, over all its element's atoms, and its marks are the means around their 10% and 90% points. Its count includes its share of the bonds, so a formally empty shell has one too.", "What a shell has below the lowest energy that is counted, as in the 2s bands of N, O and F, is left out, so its count can be short.", "Energies are from the valence-band top, and states are counted down to −12 eV, or −17 for Ba 5p. A shell may have gaps between its marks, so its centre is a mean and needn't be a level. Weight in a distant band can pull a mark far out, and the centre too.", "The shares of the highest filled and the lowest empty state are means over any states that are degenerate with them. Those within 0.3 eV can differ, since a flatter band nearby can outweigh that state.", "The rest of the states lies in shells that aren't named, such as most elements' outer s, or in no orbital, as between the atoms. At the lowest empty state it is so large that the named shells are a poor description. Most metals' empty p shells aren't projected on, so their neighbours' counts and shares take in part of that weight.", "The empty d shells of Ba and Sr are projected on for the shares, and not for the counts.", "The d shells of Ba and Sr are wide enough to take in part of the neighbours' states, so their weight in the filled states can be too high.", "These states are calculated without spin–orbit coupling, which would split Ba 5p.", "The remaining notes are on the crystal's structure and ground state.", "The gap in r²SCAN is typically 20 to 30% too narrow, by our tests."], "values": {"filled_shells": {"Ba 5p": {"electrons_per_atom": 5.9, "centre_eV": -10.87, "lower_mark_eV": -11.1, "upper_mark_eV": -10.1}, "Al 3p": {"electrons_per_atom": 0.7, "centre_eV": -2.53, "lower_mark_eV": -3.6, "upper_mark_eV": -1.8}, "O 2p": {"electrons_per_atom": 5.3, "centre_eV": -1.57, "lower_mark_eV": -3.1, "upper_mark_eV": -0.5}, "F 2p": {"electrons_per_atom": 5.8, "centre_eV": -4.61, "lower_mark_eV": -4.9, "upper_mark_eV": -4.2}}, "shares_within_0.3_eV_of_the_valence_band_top_percent": {"O 2p": 94, "Sr 4d": 3, "Ba 5d": 1, "the rest": 2}, "shares_within_0.3_eV_of_the_conduction_band_bottom_percent": {"Sr 4d": 51, "Ba 5d": 25, "O 2p": 4, "Al 3p": 3, "F 2p": 1, "the rest": 17}, "shares_of_the_highest_filled_state_percent": {"O 2p": 97, "Sr 4d": 1, "the rest": 2}, "shares_of_the_lowest_empty_state_percent": {"Sr 4d": 6, "O 2p": 1, "Ba 5d": 1, "the rest": 92}}, "structure": {"cell": {"a": 6.868, "c": 11.187}, "sites": [["Ba", "1a", 0, 0, 0], ["Ba", "1b", 0, 0, 0.5], ["Ba", "1c", 0.5, 0.5, 0], ["Sr", "1d", 0.5, 0.5, 0.5], ["Sr", "8p", 0.1694, 0.3322, 0.2512], ["Al", "2e", 0.5, 0, 0], ["Al", "2f", 0.5, 0, 0.5], ["O", "8p", 0.1396, 0.3616, 0.8963], ["O", "8p", 0.1429, 0.3633, 0.6024], ["F", "2g", 0, 0, 0.2515], ["F", "2h", 0.5, 0.5, 0.2567]], "relaxed_in": "r²SCAN", "starting_structure": "a calculated one from the Materials Project"}, "ground_state": {"method": "r²SCAN", "program": "our DFT code", "energy_above_hull_meV_per_atom": 0, "magnetic_order": "none"}, "notes_on_the_results": {"notes": ["The highest energy at which Ba 5p holds most of the states is −10.62 eV, and the next band begins 5.65 eV above that."]}, "run_times": {"this_property": ["Our DFT code, r²SCAN single point with density of states, 2 runs (36 atoms, 48 k-points, 320-point k-mesh for the density of states): 93 to 96 s each on 16 vCPUs (AMD EPYC).", "Of these, the runs added for the analysis of the shells (methods run: r²SCAN) used 26 vCPU-minutes.", "Of these, the runs added for the analysis of the band edges (methods run: r²SCAN) used 25 vCPU-minutes.", "A calculation may also rest on runs that weren't added for it."]}}